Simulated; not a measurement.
{"formula": "SrLa2Ga2", "space_group": "P4/mbm", "property": "altermagnetism and spin splitting", "method": {"name": "r²SCAN", "program": "dft", "known_error": "Its classing of a given order agreed with a second analysis for all 137 antiferromagnets in our tests, so it is as sure as the calculated order and structure."}, "caution": "The crystal's structure or ground state is in some doubt; see the notes after the results.", "values": {"is_altermagnet": false, "largest_spin_moment_within_a_sphere_μB": 0.1}, "structure": {"cell": {"a": 8.273, "c": 4.542}, "sites": [["Sr", "2a", 0, 0, 0], ["La", "4h", 0.1677, 0.6677, 0.5], ["Ga", "4g", 0.3866, 0.8866, 0]], "relaxed_in": "r²SCAN", "starting_structure": "a calculated one from the Alexandria database"}, "ground_state": {"method": "r²SCAN", "program": "dft", "energy_above_hull_meV_per_atom": 71, "magnetic_order": "antiferromagnetic"}, "notes_on_the_results": {"notes": ["In the calculated order, spins are parallel out to 4.35 Å, and opposed in all of the La–La pairs at 4.54 Å and in all at 6.00 Å. The real crystal's pattern can be another.", "It isn't an altermagnet, since a translation takes one spin's atoms to the other's, which makes the two spins' bands the same at every k-point. None of the orders that were searched is one.", "The remaining notes are on the crystal's structure and ground state.", "Only some starts reach its moments, and DFT often gives such a metal moments that the real one lacks, so this one's may not be real."]}}